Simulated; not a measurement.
{"formula": "Mg4AgAu5", "space_group": "P4/mmm", "property": "electric field gradients and quadrupole couplings", "method": {"name": "r²SCAN", "program": "dft", "known_error": "In our tests on 74 crystals, 83 quadrupole couplings of various elements lay typically 10% from the measured ones, and within 25% four times in five, though small ones can be far off."}, "notes": ["Spin–orbit coupling is left out, which can move the gradients at and beside Au. In our tests it moved some heavy elements' by next to nothing, and Bi's in Bi₂Se₃ by over half."], "caution": "Some of these results are doubtful; see the notes after them.", "values": {"sites": null}, "structure": {"cell": {"a": 3.274, "c": 16.309}, "sites": [["Mg", "2g", 0, 0, 0.1983], ["Mg", "2g", 0, 0, 0.3995], ["Ag", "1a", 0, 0, 0], ["Au", "1d", 0.5, 0.5, 0.5], ["Au", "2h", 0.5, 0.5, 0.1046], ["Au", "2h", 0.5, 0.5, 0.2997]], "relaxed_in": "r²SCAN", "starting_structure": "a calculated one from the Alexandria database"}, "ground_state": {"method": "r²SCAN", "program": "dft", "energy_above_hull_meV_per_atom": 6, "magnetic_order": "none"}, "notes_on_the_results": {"notes": ["The gradients are for atoms at rest. Vzz is the tensor's principal value of largest size, in 10²¹ V/m², and η its asymmetry. C_Q is the size of eQVzz/h, for ¹⁹⁷Au, which has spin 3/2 and Q = +547 mb (Stone, IAEA, INDC(NDS)-0833, 2021). A site's number counts its element's sites in the structure's order. None is given as a value, since a gradient at Au didn't settle.", "The gradient at Au1 didn't settle, since its Vzz of about −0.34 changes by 0.10 on a coarser mesh of k-points.", "At Au2, Vzz = −1.10 along c and η = 0, so ¹⁹⁷Au has C_Q = 14.5 MHz and its NQR line at 7.26 MHz. A coarser mesh of k-points changes it by 7%.", "At Au3, Vzz = −1.84 along c and η = 0, so ¹⁹⁷Au has C_Q = 24.3 MHz and its NQR line at 12.1 MHz. A coarser mesh of k-points changes it by 9%.", "By Löwdin's projections, Au2's d orbitals hold 9.83 electrons, and dxy + dx²−y² − (dxz + dyz)/2 − dz² is 0.00, with z along the axis of Vzz; Au3's d orbitals hold 9.83 electrons, and dxy + dx²−y² − (dxz + dyz)/2 − dz² is 0.00, with z along the axis of Vzz. These counts move charge from anions to cations, so they compare only between sites with like neighbours, and to about 0.03 electron. A positive imbalance makes Vzz more positive, but uneven p orbitals, which aren't counted, often outweigh it.", "Vzz at other sites: Mg1 +0.14, Mg2 +0.01, Ag −0.43.", "At another element's site that isn't called unsure, a coarser mesh of k-points may change the gradient by up to a quarter, or by 0.04 × 10²¹ V/m² where it is small."]}, "run_times": {"this_property": ["r²SCAN single point with electric field gradients, 2 runs (10 atoms, 800 eV cutoff): 25 s (1,176 k-points) and 40 s (2,352 k-points) on 16 vCPUs (AMD EPYC).", "r²SCAN single point (10 atoms, 484 k-points): 22 s on 4 vCPUs (AMD EPYC).", "Together these used 19 vCPU-minutes."]}}